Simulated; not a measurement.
{"formula": "CsLuP2O7", "space_group": "P2_1/c", "property": "Bader charges", "method": {"name": "r²SCAN, with Bader's analysis of the density", "program": "our DFT code", "known_error": "In our tests on over 100 crystals, our DFT code's and VASP's mean charges of an element differed by 0.01 e in the median, and by about 0.3 e at most, in perchlorates, where our DFT code's match a calculation with all the electrons."}, "notes": ["Sites are numbered by element in the order of the structure's list, and are given only where an element's atoms differ by 0.05 e or more.", "A Bader charge is not an oxidation state: in a salt it's usually smaller, and in an alloy it also counts how the atoms share the space.", "Our own script averages the atoms' charges, and gives any maximum of the density on a bond between two like atoms of a non-metal or metalloid to those atoms.", "The remaining notes are on the crystal's structure and ground state.", "The gap in r²SCAN is typically 20 to 30% too narrow, by our tests."], "values": {"mean_charges_e": {"Cs": 0.91, "Lu": 2.33, "P": 3.88, "O": -1.57}, "charges_of_unlike_sites_e": {"O1": -1.57, "O2": -1.57, "O3": -1.56, "O4": -1.61, "O5": -1.57, "O6": -1.57, "O7": -1.56}, "mean_basin_volumes_Å3": {"Cs": 36.6, "Lu": 11.9, "P": 2.8, "O": 17.1}}, "structure": {"cell": {"a": 7.898, "b": 10.751, "c": 8.74, "beta": 104.49}, "sites": [["Cs", "4e", 0.1967, 0.1917, 0.0515], ["Lu", "4e", 0.2371, 0.5996, 0.2552], ["P", "4e", 0.1313, 0.5956, 0.8251], ["P", "4e", 0.4252, 0.6292, 0.6835], ["O", "4e", -0.0016, 0.0019, 0.769], ["O", "4e", 0.0863, 0.727, 0.7624], ["O", "4e", 0.1523, 0.5857, 0.0006], ["O", "4e", 0.3186, 0.559, 0.7947], ["O", "4e", 0.3246, 0.6044, 0.5148], ["O", "4e", 0.395, 0.0695, 0.773], ["O", "4e", 0.4371, 0.7341, 0.2286]], "relaxed_in": "r²SCAN", "starting_structure": "a calculated one from the Materials Project"}, "ground_state": {"method": "r²SCAN", "program": "our DFT code", "energy_above_hull_meV_per_atom": 0, "magnetic_order": "none"}, "notes_on_the_results": {"notes": ["The basins leave out 3% of the cell, where the density is under 0.001 electrons per bohr³."]}, "run_times": {"this_property": ["Our DFT code, r²SCAN single point with Bader charges (44 atoms, 60 k-points): 43 s on 16 vCPUs (AMD EPYC)."]}}